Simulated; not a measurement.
{"formula": "Rb5Cd2Tl11", "space_group": "Amm2", "property": "orbital make-up of the electronic states", "method": {"name": "r²SCAN, with Löwdin's projections of the states", "program": "our DFT code", "known_error": "In our tests on 61 crystals, our DFT code and VASP agreed within 0.05 eV on a centre and 1 point on a share nine times in ten, but another choice of orbitals often changes a share by 10 to 60% of itself, and typically moves a centre by 0.1 eV, or by 0.3 for an early metal's d and 0.7 for a metal's p."}, "notes": ["Our DFT code projects the states on free atoms' orbitals, made orthogonal by Löwdin's method, and our own script averages over energy, so counts and shares are approximate.", "A shell's centre is the mean energy of the middle 80% of its filled states, over all its element's atoms, and its marks are the means around their 10% and 90% points. Its count includes its share of the bonds, so a formally empty shell has one too.", "In our tests against measurement (in arXiv:1505.05245 and arXiv:2007.11150), r²SCAN put the d states of Zn and Cd 1.6 to 3.2 eV too high.", "Energies are from the Fermi level, and states are counted down to −17 eV. A shell may have gaps between its marks, so its centre is a mean and needn't be a level. Weight in a distant band can pull a mark far out, and the centre too.", "Densities of states are of both spins, and are converged to about 5%, except beside narrow peaks and in dips. Those at the Fermi level are averaged over about 0.1 eV, so beside a steep edge they take in its tail.", "The empty d shell of Rb isn't projected on, though those of Ca, Sr and Ba are. So the other atoms' figures take in part of that weight, and can read up to about a fifth higher than they would beside one of those three.", "The rest of the states lies in shells that aren't named, such as most elements' outer s, or in no orbital, as between the atoms. Most metals' empty p shells aren't projected on, so their neighbours' counts and shares take in part of that weight.", "These states are calculated without spin–orbit coupling, which would split Rb 4p and Tl 6p."], "values": {"filled_shells": {"Rb 4p": {"electrons_per_atom": 6.0, "centre_eV": -13.12, "lower_mark_eV": -13.3, "upper_mark_eV": -13.0}, "Cd 4d": {"electrons_per_atom": 10.0, "centre_eV": -9.19, "lower_mark_eV": -9.7, "upper_mark_eV": -8.7}, "Tl 6s": {"electrons_per_atom": 1.6, "centre_eV": -5.98, "lower_mark_eV": -8.7, "upper_mark_eV": -3.3}, "Tl 6p": {"electrons_per_atom": 1.9, "centre_eV": -2.36, "lower_mark_eV": -8.0, "upper_mark_eV": -0.4}}, "states_at_the_fermi_level_per_eV_per_atom": 0.25, "mean_states_per_eV_per_atom_in_ranges_from_the_fermi_level": {"−1.5 to 0 eV": 0.52, "−0.3 to 0 eV": 0.23, "0 to 0.3 eV": 0.24, "0 to 1.5 eV": 0.45}, "shares_at_the_fermi_level_percent": {"Tl 6p": 80, "Tl 6s": 9, "the rest": 11}, "states_at_the_fermi_level_per_eV_per_atom_of_its_element": {"Cd 4d": 0.007, "Tl 6s": 0.036, "Tl 6p": 0.32}}, "structure": {"cell": {"a": 5.694, "b": 17.78, "c": 13.07}, "sites": [["Rb", "2a", 0, 0, 0], ["Rb", "4d", 0, 0.1918, 0.2167], ["Rb", "4e", 0.5, 0.1904, 0.9267], ["Cd", "4c", 0.2504, 0, 0.5694], ["Tl", "2a", 0, 0, 0.3447], ["Tl", "2b", 0.5, 0, 0.194], ["Tl", "2b", 0.5, 0, 0.7983], ["Tl", "4d", 0, 0.0984, 0.747], ["Tl", "4d", 0, 0.1603, 0.4993], ["Tl", "4e", 0.5, 0.1026, 0.3882], ["Tl", "4e", 0.5, 0.1582, 0.6381]], "relaxed_in": "r²SCAN", "starting_structure": "a calculated one from the Materials Project"}, "ground_state": {"method": "r²SCAN", "program": "our DFT code", "energy_above_hull_meV_per_atom": 0, "magnetic_order": "none"}, "notes_on_the_results": {"notes": ["Within 1.5 eV of the Fermi level the density of states, per eV and atom and averaged over about 0.1 eV, is highest (0.71) at −0.75 eV. It stays above half of that from −1.68 to −0.33 eV, which reaches beyond those 1.5 eV. Within 1.5 eV of the Fermi level it is lowest (0.19) at −0.25 eV."]}, "run_times": {"this_property": ["Our DFT code, r²SCAN single point with density of states (18 atoms, 96 k-points, 588-point k-mesh for the density of states): 3.2 min on 16 vCPUs (AMD EPYC)."]}}